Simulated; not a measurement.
{"step": "Al(CH3)3F* → Al(CH3)2F* + CH3*", "face": "Rh(111)", "about": "Part of a network of reactions for the thermal atomic layer deposition of Rh on itself. The slab was cut from the crystal at rev-vdW-DF2's lattice (a = 3.811 Å), and is 6.6 Å thick, with its lowest 50% of atoms held. In rev-vdW-DF2's tests of this slab with Cl, CO and an adatom, a finer k-mesh than the energies' moved an energy of adsorption by up to 0.01 eV (0.6%), a wider cell (where the site was the same) by 0.04 eV (2.1%), and more held layers by 0.06 eV (3.0%), where the percentages are of those energies' mean size. The clean slab has no moment in rev-vdW-DF2, but r²SCAN+rVV10 has a magnetic state that is 3 meV an atom lower, which isn't used.", "method": "Plane-wave PAW DFT in our DFT code. rev-vdW-DF2 made the structures and vibrations, from starts that learned potentials proposed, and r²SCAN+rVV10, optB88-vdW and RPBE are single points on those structures. optB88-vdW is close kin to rev-vdW-DF2, so their agreement shows little, and RPBE has no dispersion, so it binds large fragments too weakly. A star marks what is adsorbed. Each fragment is alone in its cell on a clean face, where a film that grows is crowded and rough. Energies are electronic, with no zero-point energy unless they say so. The slab is Rh64, with its lowest 32 atoms held, in a cell of 1.01 nm² by 25 Å, with a dipole correction. Its k-mesh is 2×2 shifted for structures and 3×3 shifted for energies, which are extrapolated from a Gaussian smearing of 0.2 eV. Each energy had a search for lower electronic states. rev-vdW-DF2's also tested for a magnet, and the other methods have spin only where it found one. Wavenumbers are with the slab held still, so by the reduced mass the stretch of a bond to one of its atoms is too low, by up to about half where that atom is much the lighter. Reactants and products are each at their lowest found, and apart, from runs that aren't among those timed here. Atoms count as bonded within 1.22 times the sum of their covalent radii plus 0.1 Å, and hollows of different stacking aren't told apart.", "search": "The learned potential PET-MAD began 18 scans and 40 guesses with the bonds half made, and refined the lowest, which it also tried at 24 other places. Another learned potential climbed from 32 copies of the lowest tops. A second search began from a low pose of Al(CH3)3F* that DFT had relaxed. DFT tried 2 of the lowest paths, and a lower one may exist. Moves between sites and conformers are taken to be faster than the step. One calculator jumped between all these structures, which is the likely cause of any warning on its trajectory's energy.", "known_errors": ["Against 15 barriers of small molecules on Ru, Rh, Ir and NiAl, derived from measurements (three are those of functionals that match molecular beams, one of them RPBE), the mean absolute error was 0.41 eV (46% of the mean size) in rev-vdW-DF2, 0.50 (55%) in r²SCAN+rVV10, 0.35 (39%) in optB88-vdW and 0.16 (18%) in RPBE. On average rev-vdW-DF2 put the 7 from the gas 0.56 eV (77%) too low, the 5 splittings on the surface 0.29 eV (31%) too low and the 3 recombinations 0.28 eV (22%) too high. In rev-vdW-DF2, 29 differences between them of over 0.2 eV (0.87 on average) were 58% off, and 86% had the right sign. So rev-vdW-DF2 missed our pass mark (0.2 eV and 25%, with differences under 50% off and 85% right in sign). RPBE met it. Trends between faces are barely tested. No measured case had a halogen, a precursor or a large ligand, or was on Mo or a silicide.", "In all 26 whole reactions that were checked against tabulated enthalpies (of metal halides, carbonyls and RuO₄), all four methods put the way from the gaseous precursor to the film too far uphill, by a mean 1.6 to 1.9 eV a molecule (47% to 57% of the mean size). Their spread doesn't show this error, and how it's shared among the steps is unknown.", "A random 162 steps were searched again on PET-MAD alone, about three times as hard and from another seed. In rev-vdW-DF2 its top was over 0.1 eV lower (about 14% of a typical barrier) in 24, and that much higher in 11. Only 10 of the lower ones were converged saddles that lead to the products, and those were at most 0.5 eV lower.", "As a test of the program alone, VASP made r²SCAN+rVV10 single points on the same structures for 1099 steps of smaller fragments without spin. Its barriers differed from our DFT code's by a mean 0.004 eV (0.6% of their mean size), and by at most 0.03."], "outcome": "The top is a saddle that was converged on DFT's forces, with a negative curvature along its mode. DFT relaxations from its two sides gave the structures before and after it. Those could stop at 0.05 eV/Å, so either may be a shelf and no true minimum. It's the highest point of a path of several stages, not all of which DFT followed. The Al–C distance is already 2.62 Å in the minimum before this saddle, as such a bond is stretched in the reactant too.", "top_above_the_reactants_eV": {"rev-vdW-DF2": 0.13, "r²SCAN+rVV10": 0.0, "optB88-vdW": 0.2, "RPBE": 0.41, "range": "0.41 eV, 222% of their mean size (0.20 eV without RPBE)"}, "reaction_energy_eV": {"rev-vdW-DF2": -1.49, "r²SCAN+rVV10": -1.75, "optB88-vdW": -1.21, "RPBE": -0.81, "range": "0.94 eV, 71% of their mean size (0.54 eV without RPBE)", "signs": "agree"}, "rates": {"about": "By transition-state theory, at kT/h over the highest in free energy of the top and the two sides, with no tunnelling, diffusion or count of equivalent paths. Where two fragments meet, a constant is per site, and is to be multiplied by both coverages. The adsorbate's atoms vibrate harmonically on a rigid slab, with imaginary modes and those under 50 cm⁻¹ raised to that, which understates the entropy of what is loosely bound.", "°C": [200, 300, 400], "forward": {"rev-vdW-DF2_zero_point_change_to_the_top_eV": -0.03, "rev-vdW-DF2_prefactor_over_the_top_at_300_°C_per_s": "2.2e+11", "log10_rate_constant_per_s": {"rev-vdW-DF2": [10.3, 10.4, 10.6], "r²SCAN+rVV10": [11.6, 11.6, 11.5], "optB88-vdW": [9.6, 9.9, 10.1], "RPBE": [7.4, 8.0, 8.5], "range": [4.2, 3.6, 3.0], "range_without_RPBE": [2.0, 1.7, 1.4]}}, "backward": {"rev-vdW-DF2_zero_point_change_to_the_top_eV": 0.04, "rev-vdW-DF2_prefactor_over_the_top_at_300_°C_per_s": "5.1e+12", "log10_rate_constant_per_s": {"rev-vdW-DF2": [-5.0, -1.9, 0.3], "r²SCAN+rVV10": [-6.4, -3.1, -0.7], "optB88-vdW": [-2.7, 0.0, 1.9], "RPBE": [-0.7, 1.7, 3.3], "range": [5.7, 4.8, 4.0], "range_without_RPBE": [3.7, 3.1, 2.6]}}}, "in_rev-vdW-DF2": {"apart": {"Al(CH3)3F*": "C to 1 Rh; F to 1 Rh", "Al(CH3)2F*": "Al to 3 Rh; C to 1 Rh (×2)", "CH3*": "C to 3 Rh"}, "along_the_path": {"before": {"eV_against_the_top_on_the_structures_mesh": -0.13, "parting_Al1–C6_Å": 2.62, "bonded": "C to 1 Rh; F to 1 Rh"}, "top": {"eV_against_the_top_on_the_structures_mesh": 0.0, "parting_Al1–C6_Å": 2.39, "bonded": "C to 1 Rh; H to 1 Rh; F to 1 Rh"}, "after": {"eV_against_the_top_on_the_structures_mesh": -1.22, "parting_Al1–C6_Å": 2.72, "bonded": "Al to 3 Rh; C to 2 Rh (×2); H to 1 Rh (×2)"}}, "at_the_top": {"bonds_to_the_slab_Å": {"C6–Rh(s)": [2.09], "H13–Rh(s)": [1.98], "F14–Rh(s)": [2.29]}, "own_bonds_Å": {"Al1–C2": 1.95, "Al1–C6": 2.39, "Al1–C10": 1.97, "Al1–F14": 1.72}, "bader_charge_e": -0.23, "bader_charges_e": {"Al1": 2.37, "C2": -0.71, "C6": -0.32, "C10": -0.75, "F14": -0.85}, "work_function_eV": {"clean": 5.43, "with_it": 4.83}, "d_band_centre_of_the_bonded_atoms_when_clean_eV": -1.77, "largest_move_of_a_slab_atom_Å": 0.13, "wavenumbers_cm-1": "62i 49 64 66 101 104 114 146 184 189 213 232 265 348 435 521 542 581 595 650 663 671 677 721 1103 1196 1249 1270 1371 1404 1406 1411 1444 2477 2808 2906 2911 2930 2936 2978 2999 3008", "structure_Å": "Al1 0.00 0.00 3.08; C2 0.33 0.36 4.96; H3 0.35 -0.57 5.54; H4 -0.44 1.01 5.41; H5 1.31 0.86 5.13; C6 0.01 2.22 2.18; H7 0.94 1.87 2.67; H8 0.01 3.30 2.40; H9 -0.92 1.88 2.69; C10 -1.75 -0.81 2.69; H11 -2.48 -0.20 3.25; H12 -1.69 -1.81 3.16; H13 -2.34 -1.05 1.75; F14 1.41 -0.63 2.32; Rh(s) -0.01 1.83 0.13; Rh(s) -1.36 -0.54 0.11; Rh(s) 1.37 -0.55 0.03"}}, "doubts": ["Some of these results are doubtful; see the notes after them."], "notes_on_the_results": {"doubts": ["Al(CH3)3F* has a pose 1.31 eV lower in rev-vdW-DF2 that counts as broken, though its Al–C distance is only 2.74 Å, so its energy depends on where a bond is taken to end."]}, "run_times": ["a search for a fragment's poses with the learned potential PET-MAD (78 atoms): 1,180 s on 16 vCPUs (Intel Xeon).", "a search for a step's saddles with the learned potential PET-MAD, 2 runs (78 atoms): 1,819 to 4,663 s each on 16 vCPUs (AMD EPYC, Intel Xeon).", "rev-vdW-DF2 search for a saddle and its ends in our DFT code, with the learned potential PET-MAD choosing the steps, 4 runs (78 atoms): 526 to 978 s each on 16 vCPUs (AMD EPYC, Intel Xeon).", "rev-vdW-DF2 relaxation of a slab in our DFT code (64 atoms): 27 s on 16 vCPUs (AMD EPYC).", "rev-vdW-DF2 single point on a slab in our DFT code, with a search for lower electronic states, 3 runs (64 to 78 atoms): 18 to 429 s each on 16 vCPUs (AMD EPYC, Intel Xeon).", "r²SCAN+rVV10 single point on a slab in our DFT code, with a search for lower electronic states, 2 runs (64 to 78 atoms): 101 to 156 s each on 16 vCPUs (AMD EPYC).", "optB88-vdW single point on a slab in our DFT code, with a search for lower electronic states, 2 runs (64 to 78 atoms): 40 to 95 s each on 16 vCPUs (AMD EPYC, Intel Xeon).", "RPBE single point on a slab in our DFT code, with a search for lower electronic states, 2 runs (64 to 78 atoms): 29 to 52 s each on 16 vCPUs (AMD EPYC).", "searches for saddles and their ends with a learned potential, and not DFT (78 atoms): 32 s on one shared H100.", "rev-vdW-DF2 force constants of an adsorbate by finite differences in our DFT code, 3 runs (78 atoms): 387 to 551 s each on 16 vCPUs (AMD EPYC)."]}